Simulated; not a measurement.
{"formula": "HfIrSn", "space_group": "P-62m", "property": "Bader charges", "method": {"name": "r²SCAN, with Bader's analysis of the density", "program": "our DFT code", "known_error": "In our tests on over 100 crystals, our DFT code's and VASP's mean charges of an element differed by 0.01 e in the median, and by about 0.3 e at most, in perchlorates, where our DFT code's match a calculation with all the electrons."}, "notes": ["Sites are numbered by element in the order of the structure's list, and are given only where an element's atoms differ by 0.05 e or more.", "A Bader charge is not an oxidation state: in a salt it's usually smaller, and in an alloy it also counts how the atoms share the space.", "Our own script averages the atoms' charges, and gives any maximum of the density on a bond between two like atoms of a non-metal or metalloid to those atoms.", "Electrons between the atoms, as in an electride, count as an atom's unless the density has a maximum there.", "The values leave out spin–orbit coupling.", "The remaining notes are on the crystal's structure and ground state.", "A real form can lie above another if it is made at high pressure or temperature. DFT can also misrank two forms, as r²SCAN puts rutile above anatase, and hcp Co above bcc."], "structure": {"cell": {"a": 7.302, "c": 3.697}, "sites": [["Hf", "3f", 0.3945, 0, 0], ["Ir", "1a", 0, 0, 0], ["Ir", "2d", "1/3", "2/3", 0.5], ["Sn", "3g", 0.7326, 0, 0.5]], "relaxed_in": "r²SCAN", "starting_structure": "a calculated one from the Materials Project"}, "values": {"mean_charges_e": {"Hf": 1.76, "Ir": -1.96, "Sn": 0.2}, "charges_of_unlike_sites_e": {"Ir1": -1.77, "Ir2": -2.05}, "mean_basin_volumes_Å3": {"Hf": 13.9, "Ir": 24.3, "Sn": 18.8}}, "ground_state": {"method": "r²SCAN", "program": "our DFT code", "energy_above_hull_meV_per_atom": 43, "magnetic_order": "none"}, "notes_on_the_results": {"notes": ["The remaining notes are on the crystal's structure and ground state.", "The crystal lies 43 meV per atom above another structure of this formula, one from OQMD in space group F-43m."]}, "run_times": {"this_property": ["Our DFT code, r²SCAN single point with Bader charges (9 atoms, 637 k-points): 27 s on 4 vCPUs (AMD EPYC)."]}}